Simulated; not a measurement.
{"formula": "TiSbTe4", "space_group": "C2/m", "property": "optical response and colour of a metal", "method": {"name": "r²SCAN+rVV10", "program": "dft", "known_error": "In our tests on 21 metals, its reflectance near 633 nm missed the measured one by 4 percentage points in the median, but by 19 to 28 in copper, TiN and AuAl₂, and in an earlier test by 38 in VN."}, "notes": ["The spectrum is that of independent particles, without local fields or spin–orbit coupling. The free electrons' damping isn't calculated, but taken as 0.1 eV. The transitions between bands are smeared by 0.1 eV, and their lifetimes, which would smooth peaks and dips, are left out.", "A reflectance is a flat surface's at normal incidence, and the colour is that of its mirror reflection in daylight. They and ε are means over polarisations. The film is free-standing and has that mean ε, and the sunlight is AM1.5G. The sphere is far smaller than the wavelength, and a value for a range is a mean over photon energy. The dip is the lowest clear local minimum from 390 to 750 nm, and its place is only rough.", "Local fields would change ε most for light polarised perpendicular to its layers.", "The lowest plasmon is taken as the first energy at which ε₁ rises through zero with an ε₂ under 2, or under 5 if that zero is sharp. The strongest peak of energy loss can lie far higher. Over 8 eV ε₁ often grazes zero, so the plasmon can be many eV wide, and another zero could have counted. Its energy hasn't been tested against measurement."], "values": {"unscreened_plasma_energy_of_free_electrons_eV": 3.13, "least_unscreened_plasma_energy_over_polarisations_eV": 2.44, "polarisation_of_plasmon_and_onset": "in the direction in which the crystal conducts best", "lowest_plasmon_eV": 17.12, "interband_onset_eV": null, "reflectance_percent": {"450 nm": 49, "550 nm": 43, "633 nm": 41, "650 nm": 42}, "permittivity_at_633_nm": {"ε1": 5.7, "ε2": 12}, "dip_in_reflectance": {"wavelength_nm": 610, "reflectance_percent": 40}, "interband_ε2": {"0.5 eV": 17, "0.75 eV": 20, "1 eV": 22, "1.25 eV": 20, "1.5 eV": 17, "2 eV": 12, "3 eV": 17, "5 eV": 5.4}, "colour_CIELAB": {"L*": 71, "a*": 1, "b*": -6, "C*": 6}, "sunlight_absorbed_by_an_opaque_piece_percent": 52, "daylight_through_a_10_nm_film_percent": 31, "width_of_hyperbolic_range_eV": 0.0, "absorption_of_a_small_sphere_in_water_um2_per_um3": {"400 to 700 nm": 12, "700 to 1350 nm": 5.9}, "mean_interband_ε2_from_800_to_2500_nm": 19}, "structure": {"cell": {"a": 14.406, "b": 3.9, "c": 7.326, "beta": 118.63}, "sites": [["Ti", "2a", 0, 0, 0], ["Sb", "2d", 0, 0.5, 0.5], ["Te", "4i", 0.1356, 0, 0.8283], ["Te", "4i", 0.3713, 0, 0.7221]], "relaxed_in": "r²SCAN+rVV10", "starting_structure": "a calculated one from the Alexandria database"}, "ground_state": {"method": "r²SCAN+rVV10", "program": "dft", "energy_above_hull_meV_per_atom": 50, "magnetic_order": "none"}, "notes_on_the_results": {"notes": ["The free electrons' plasma energy is 3.13 eV (4.0 along b, 2.7 at 20° from c and 2.4 at 48° from a). The plasmon is given for light polarised in the direction in which the crystal conducts best. That polarisation's ε₁ first rises through zero at 1.01 eV, but with an ε₂ of 19 that is too damped to count as a plasmon. The lowest zero that is sharp, or has little loss, is the plasmon at 17.12 eV.", "Up to 8 eV, the mean ε₂ of the transitions between bands has a local peak of 19 at 2.8 eV. For light polarised in the direction in which the crystal conducts best, the ε₂ of the transitions between bands is already over 1 at 0.3 eV, the lowest energy that is looked at, so no onset is given. A clear window, in which it stays under 1 just above the plasmon, is looked for only where the plasmon lies under 5 eV.", "At 633 nm, depending on the polarisation, the reflectance runs from 38 to 43%, a contrast of 5 points.", "The absorption of a small sphere of it in water has no strong, clear peak between 0.5 and 5 eV, but rises to 94 μm² per μm³ by 5 eV. The sphere's plasmon needs ε₁ near −3.5 and a small ε₂.", "From 6.09 eV to 7.94 eV, ε₁ is negative for one polarisation and positive for another, and that is the widest of several such stretches. But to count as hyperbolic it has to be larger in size than ε₂ in both, and no such range is 0.05 eV wide. Within that stretch it comes nearest at 6.88 eV, where ε is −2.0 + 4.1i at 14° from c and 1.7 + 2.9i at 15° from a."]}, "run_times": {"this_property": ["r²SCAN+rVV10 single point with independent-particle optics (6 atoms, 384 k-points, 101 bands, k·p interpolation between the k-points): 39 s on 16 vCPUs (AMD EPYC)."]}}